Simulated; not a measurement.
{"formula": "Np2Ni2In", "space_group": "P4/mbm", "property": "a calculation that gave no result", "of": {"calculation": "small strains"}, "method": {"name": "small strains, for the crystal as relaxed in r²SCAN", "program": "The DFT code for the ground state"}, "notes": ["The remaining notes are on the crystal's structure and ground state.", "A partly filled 5f shell has several states in r²SCAN, and a calculation can end in one that is up to 0.1 eV per atom above the lowest, with another gap and another ranking of the magnetic orders. In our tests, r²SCAN's volumes for metals with moments on uranium, plutonium or americium ran from 6% too small to 15% too large.", "The ground state's moments on neptunium are the spins alone, without the orbital moments that spin–orbit coupling brings. The real moments on neptunium, and their order, may be quite different, and in many such metals they vanish.", "DFT can miss strong correlation in the 5f bands of neptunium, so the real states at the Fermi level may be quite different.", "r²SCAN can give a metal moments that are too large, or that the real one lacks, and can choose the wrong order."], "caution": "The crystal's structure or ground state is in some doubt; see the notes after the results.", "structure": {"cell": {"a": 7.393, "c": 3.646}, "sites": [["Np", "4g", 0.1728, 0.6728, 0], ["Ni", "4h", 0.3769, 0.8769, 0.5], ["In", "2b", 0, 0, 0.5]], "relaxed_in": "r²SCAN", "starting_structure": "a calculated one from the Materials Project"}, "ground_state": {"method": "r²SCAN", "program": "dft", "energy_above_hull_meV_per_atom": 23, "magnetic_order": "antiferromagnetic"}, "notes_on_the_results": {"notes": ["A strained cell's electrons did not reach self-consistency.", "The remaining notes are on the crystal's structure and ground state.", "In its magnetic order, a distortion shifts atoms by up to 0.02 Å, which is averaged out in the structure that is given.", "Spin–orbit coupling takes the ground state's density of states at the Fermi level from 1.06 to 0.81 per eV per atom. So large a change may come from a sharp peak, and is then unreliable."]}, "run_times": {"this_calculation": ["r²SCAN relaxation in a fixed cell for the elastic constants, with its SCF unconverged, 7 runs (20 atoms, 7×7×7 k-mesh, spin-polarised): from 7.9 min to 29 min (1 step) on 16 vCPUs (AMD EPYC), summing to 1.7 h.", "r²SCAN relaxation in a fixed cell for the elastic constants (20 atoms, 7×7×7 k-mesh, spin-polarised, 6 steps): 26 min on 16 vCPUs (AMD EPYC).", "Together these used 35 vCPU-hours."]}}